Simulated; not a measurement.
{"material": "amorphous SiO₂/largely crystalline HfO₂ with an oxide layer of 50% Li and 50% Nb", "family": "dipole layers between amorphous silica and largely crystalline hafnia", "design": {"dopant": "Li", "codopant": "Nb", "share": 50}, "added_cations_1e14_per_cm2": {"Li": 3.63, "Nb": 3.63}, "method": "Learned potentials made this structure. NEP89 quenched the two films, and PET-MAD relaxed them, and then, with every mass set to 25 u, melted the middle of the stack at 5000 K, held it at 3200 K for 4.5 ps, cooled it to 1400 K in 9 ps and then to 100 K, and relaxed it. r²SCAN at 500 eV (PAW, Γ point, dipole correction) then relaxed it for up to 12 steps, towards 0.12 eV/Å. Atoms tagged 0 stayed where the potentials put them, and those tagged 2 moved as one body. The undoped stacks' and crystalline oxides' values were calculated beforehand in the DFT code, with the same PAW files. A threshold shift is the vacuum step of a blank, which is the same stack with a layer of HfO₂, less this stack's.", "check_against_measurements": "This method missed its check: for six elements, differences between mean shifts were 0.32 V off, where 0.25 was allowed and predicting no change gives 0.44. That supports a large change's direction, and not its size. The other quantities are unchecked. No measured shift was compared for Li. No measured shift was compared for Nb.", "limits": "There is no silicon channel, gate metal or fixed charge, and the layer was put at the interface by hand. The potentials have no explicit long-range electrostatics. PET-MAD's energies favour large dipoles more than r²SCAN's do, so it probably exaggerates differences between layers. The slab's free faces can set its gap. The melt's height is fixed by an assumed volume for each oxide, which the added thickness mostly repeats.", "note": "This is one small glass. Its step scatters from glass to glass by 0.6 to 1.2 V, depending on the layer, so only the mean of many is a prediction. A state's shares are as the DFT code divides it among the atoms, and another division would give other shares.", "zero_of_the_shifts": "The blank only adds HfO₂ to HfO₂, which should shift nothing, yet its vacuum step lies 0.26 ± 0.05 V from that of the stack with no layer, for an unknown cause. So the zero of these shifts is unsure by about that much, and those from the blank were mostly more negative than the measured ones.", "threshold_shift_of_all_cells_V": {"mean": -0.575, "standard_error": 0.079, "cells": 125, "mean_from_the_stack_with_no_layer": -0.315}, "r2SCAN": {"vacuum_step_hafnia_less_silica_eV": 0.53, "slab_gap_eV": 3.476, "highest_filled_state_shares": {"O": 0.95, "Si": 0.0, "Hf": 0.05, "Li": 0.0, "Nb": 0.0}, "lowest_empty_state_shares": {"O": 0.3, "Si": 0.01, "Hf": 0.03, "Li": 0.01, "Nb": 0.65}, "threshold_shift_V": -1.918, "largest_force_left_eV_per_angstrom": 0.074, "dopants": {"Li": {"effective_coordination_number": 2.68, "oxygen_bond_angstrom": 1.946, "share_of_its_oxygens_on_Si": 0.69, "share_of_its_oxygens_on_Hf": 0.31}, "Nb": {"effective_coordination_number": 4.32, "oxygen_bond_angstrom": 1.898, "share_of_its_oxygens_on_Si": 0.21, "share_of_its_oxygens_on_Hf": 0.63}}, "Si_O_Si_bridges": 44, "oxygens_on_one_Si": 8, "O_O_bonds": 0}, "structure_from_the_learned_potentials": {"cell_angstrom": [10.5, 10.5, 28.0], "elements": "O O O Si O O Si Si O O O O O O Si O O Si Si O O O Si O O Si Si Si Si O O O Si Si O O O O O O O O O Si O Si O O O O O O Si Si Si O Si O Si O Si O O Si O Si Si O O O O O O O Hf O O O Hf O O O Hf O O O O Hf Hf Hf O Hf Hf Hf O Hf Hf O Hf O Hf Hf O O O Hf Hf O O O O O Hf O O O Hf O O O Hf Hf O Hf O Hf Hf O O O O O O O O O Hf O O O O O O O O O O Li O Nb O O O Li O O O Nb Li O Nb Li Nb O", "tags": "00101011101100111000011000001111010101111000110011001100011111110000110021212221121112122211212111211121221221111212221222212111111222112222121211111111111111111111", "positions_angstrom": [[1.993, 1.491, 8.621], [4.124, 2.274, 7.224], [2.44, 8.823, 11.879], [9.264, 4.665, 5.699], [8.872, 9.918, 10.496], [5.684, 2.677, 5.192], [6.278, 9.279, 8.307], [3.73, 3.934, 10.996], [0.779, 0.136, 10.946], [8.797, 4.752, 7.254], [4.891, 8.195, 12.089], [0.859, 5.988, 9.715], [2.145, 7.383, 7.684], [10.11, 0.345, 8.376], [6.548, 5.293, 10.516], [7.399, 8.804, 12.19], [3.566, 3.475, 9.448], [0.971, 0.713, 7.613], [4.201, 2.12, 5.618], [4.209, 0.537, 5.256], [8.827, 8.846, 5.709], [3.328, 1.554, 14.309], [10.316, 9.97, 9.773], [0.707, 1.694, 6.33], [6.186, 9.282, 5.688], [2.077, 8.446, 6.451], [9.853, 7.606, 6.019], [4.667, 9.713, 6.077], [4.279, 1.694, 13.026], [3.795, 0.03, 17.019], [8.446, 6.566, 14.199], [6.796, 4.871, 8.909], [0.854, 7.152, 8.648], [9.002, 3.666, 10.949], [7.365, 2.613, 7.323], [5.21, 4.6, 11.088], [4.688, 10.034, 7.665], [5.934, 9.438, 9.936], [0.561, 6.22, 12.533], [0.593, 8.562, 9.504], [4.347, 0.205, 12.302], [10.065, 7.369, 7.645], [2.804, 2.816, 5.045], [7.881, 3.848, 8.241], [3.484, 2.583, 11.863], [9.146, 1.933, 13.329], [1.689, 9.894, 7.056], [1.978, 3.761, 7.322], [0.046, 4.076, 11.148], [6.515, 6.892, 10.567], [3.549, 8.567, 5.776], [7.71, 10.076, 7.712], [3.804, 9.197, 12.752], [1.015, 5.377, 11.253], [2.926, 2.761, 8.191], [8.186, 3.61, 5.026], [1.425, 3.113, 5.936], [6.361, 7.782, 7.911], [8.786, 9.607, 12.115], [8.851, 0.334, 13.164], [6.208, 8.351, 11.194], [8.638, 2.427, 11.867], [5.655, 2.49, 13.27], [1.072, 9.623, 12.26], [9.304, 6.249, 5.283], [7.235, 2.443, 5.701], [7.643, 9.903, 6.102], [7.726, 0.898, 5.41], [8.793, 3.225, 9.4], [2.582, 4.999, 11.342], [0.268, 4.088, 5.366], [0.856, 7.983, 5.468], [8.356, 4.781, 22.921], [4.171, 1.231, 19.322], [1.812, 3.028, 22.545], [5.813, 4.578, 15.443], [8.354, 1.281, 22.917], [0.34, 10.029, 21.16], [9.727, 8.278, 21.446], [6.953, 4.684, 19.04], [5.756, 8.179, 15.69], [0.338, 3.03, 21.158], [2.506, 0.009, 15.362], [3.498, 9.109, 14.303], [9.694, 2.981, 17.402], [3.063, 10.036, 20.962], [1.657, 8.342, 19.073], [1.812, 10.029, 22.547], [1.813, 6.527, 22.541], [7.063, 6.528, 22.549], [4.193, 8.42, 19.097], [2.853, 3.118, 18.81], [4.479, 8.281, 21.444], [2.82, 10.049, 18.775], [3.107, 8.281, 22.913], [7.963, 9.962, 18.884], [8.101, 6.452, 18.865], [6.329, 9.92, 17.61], [7.059, 3.028, 22.546], [0.192, 7.955, 15.36], [8.166, 2.981, 18.822], [0.259, 4.886, 17.678], [0.664, 1.28, 22.973], [1.404, 9.846, 17.079], [3.107, 4.778, 22.912], [9.726, 1.279, 21.446], [0.092, 1.108, 17.548], [5.915, 8.282, 22.974], [5.588, 3.028, 21.156], [9.444, 6.492, 17.373], [9.45, 1.241, 19.323], [1.781, 3.647, 16.947], [5.462, 1.273, 17.642], [3.065, 6.53, 20.958], [6.968, 8.125, 19.048], [5.591, 6.53, 21.159], [4.474, 1.278, 21.446], [0.666, 4.782, 22.971], [6.791, 6.419, 17.232], [8.314, 10.029, 20.963], [7.062, 10.029, 22.546], [9.724, 4.779, 21.446], [8.357, 8.279, 22.919], [5.515, 4.737, 17.581], [0.666, 8.276, 22.972], [2.833, 6.586, 18.838], [0.191, 8.202, 17.575], [6.967, 1.321, 19.069], [10.168, 8.751, 12.416], [2.488, 4.061, 14.117], [9.471, 4.757, 19.317], [8.313, 6.529, 20.963], [0.341, 6.528, 21.152], [5.914, 4.779, 22.971], [6.871, 2.976, 17.135], [1.671, 4.792, 19.17], [4.478, 4.779, 21.442], [5.913, 1.278, 22.972], [3.06, 3.024, 20.959], [3.105, 1.28, 22.922], [4.213, 4.78, 19.305], [8.31, 3.032, 20.962], [1.332, 0.02, 13.528], [5.593, 10.03, 21.153], [7.916, 4.842, 11.254], [4.312, 3.043, 17.434], [1.453, 6.555, 17.351], [1.591, 1.776, 12.634], [8.262, 2.592, 14.506], [10.192, 6.561, 14.308], [0.133, 2.521, 13.549], [9.467, 8.249, 19.297], [1.662, 1.37, 18.78], [6.768, 6.569, 15.208], [9.336, 9.99, 17.367], [4.282, 6.472, 17.41], [1.069, 1.486, 15.775], [1.233, 3.378, 15.076], [3.987, 10.184, 9.524], [5.73, 1.314, 15.601], [6.456, 2.872, 15.028], [7.562, 6.546, 8.003], [5.627, 8.027, 17.427], [0.049, 4.929, 15.365]]}, "structure_after_r2SCAN": {"cell_angstrom": [10.5, 10.5, 28.0], "elements": "O O O Si O O Si Si O O O O O O Si O O Si Si O O O Si O O Si Si Si Si O O O Si Si O O O O O O O O O Si O Si O O O O O O Si Si Si O Si O Si O Si O O Si O Si Si O O O O O O O Hf O O O Hf O O O Hf O O O O Hf Hf Hf O Hf Hf Hf O Hf Hf O Hf O Hf Hf O O O Hf Hf O O O O O Hf O O O Hf O O O Hf Hf O Hf O Hf Hf O O O O O O O O O Hf O O O O O O O O O O Li O Nb O O O Li O O O Nb Li O Nb Li Nb O", "tags": "00101011101100111000011000001111010101111000110011001100011111110000110021212221121112122211212111211121221221111212221222212111111222112222121211111111111111111111", "positions_angstrom": [[1.993, 1.491, 8.621], [4.124, 2.274, 7.224], [2.371, 8.605, 11.787], [9.264, 4.665, 5.699], [8.841, 9.854, 10.458], [5.684, 2.677, 5.192], [6.245, 9.284, 8.272], [3.758, 3.899, 10.964], [0.751, 0.044, 10.993], [8.797, 4.752, 7.254], [4.846, 8.028, 11.881], [0.86, 5.98, 9.708], [2.145, 7.383, 7.684], [10.11, 0.345, 8.376], [6.586, 5.231, 10.536], [7.337, 8.756, 12.18], [3.615, 3.512, 9.396], [0.971, 0.713, 7.613], [4.201, 2.12, 5.618], [4.209, 0.537, 5.256], [8.827, 8.846, 5.709], [3.299, 1.333, 14.077], [10.3, 9.951, 9.768], [0.707, 1.694, 6.33], [6.186, 9.282, 5.688], [2.077, 8.446, 6.451], [9.853, 7.606, 6.019], [4.667, 9.713, 6.077], [4.304, 1.519, 12.851], [3.87, -0.254, 16.885], [8.429, 6.334, 14.088], [6.79, 4.832, 8.924], [0.854, 7.152, 8.648], [9.04, 3.57, 10.914], [7.365, 2.613, 7.323], [5.222, 4.606, 11.104], [4.688, 10.034, 7.665], [5.994, 9.416, 9.917], [0.565, 6.122, 12.513], [0.576, 8.551, 9.488], [4.259, 0.035, 12.036], [10.065, 7.369, 7.645], [2.804, 2.816, 5.045], [7.881, 3.848, 8.241], [3.573, 2.469, 11.702], [9.205, 1.793, 13.24], [1.689, 9.894, 7.056], [1.978, 3.761, 7.322], [0.072, 4.01, 11.091], [6.662, 6.838, 10.501], [3.549, 8.567, 5.776], [7.71, 10.076, 7.712], [3.76, 9.007, 12.579], [1.028, 5.314, 11.222], [2.926, 2.761, 8.191], [8.186, 3.61, 5.026], [1.425, 3.113, 5.936], [6.336, 7.785, 7.876], [8.758, 9.498, 12.07], [8.875, 0.202, 13.127], [6.229, 8.272, 11.119], [8.724, 2.272, 11.761], [5.725, 2.2, 13.108], [1.014, 9.398, 12.219], [9.304, 6.249, 5.283], [7.235, 2.443, 5.701], [7.643, 9.903, 6.102], [7.726, 0.898, 5.41], [8.82, 3.203, 9.354], [2.591, 4.931, 11.316], [0.268, 4.088, 5.366], [0.856, 7.983, 5.468], [8.415, 4.512, 22.764], [4.239, 0.953, 19.163], [1.871, 2.759, 22.388], [5.797, 4.316, 15.282], [8.413, 1.013, 22.759], [0.4, 9.76, 21.002], [9.786, 8.009, 21.289], [7.002, 4.409, 18.886], [5.769, 7.911, 15.551], [0.398, 2.762, 21.0], [2.576, -0.22, 15.264], [3.611, 8.953, 14.144], [9.778, 2.722, 17.249], [3.122, 9.767, 20.804], [1.709, 8.086, 18.928], [1.872, 9.76, 22.39], [1.872, 6.259, 22.383], [7.122, 6.26, 22.391], [4.252, 8.158, 18.928], [2.917, 2.86, 18.672], [4.538, 8.012, 21.286], [2.876, 9.784, 18.644], [3.166, 8.012, 22.756], [8.031, 9.699, 18.729], [8.15, 6.181, 18.708], [6.426, 9.66, 17.432], [7.119, 2.759, 22.388], [0.183, 7.751, 15.244], [8.231, 2.722, 18.664], [0.321, 4.63, 17.544], [0.723, 1.011, 22.816], [1.462, 9.589, 16.925], [3.166, 4.509, 22.754], [9.786, 1.01, 21.288], [0.156, 0.846, 17.405], [5.975, 8.014, 22.816], [5.648, 2.759, 20.998], [9.497, 6.225, 17.205], [9.517, 0.976, 19.158], [1.896, 3.437, 16.81], [5.528, 0.997, 17.497], [3.124, 6.262, 20.8], [7.019, 7.86, 18.889], [5.65, 6.262, 21.001], [4.533, 1.009, 21.288], [0.725, 4.513, 22.814], [6.837, 6.15, 17.078], [8.374, 9.76, 20.805], [7.121, 9.76, 22.388], [9.784, 4.511, 21.289], [8.416, 8.01, 22.762], [5.552, 4.488, 17.441], [0.725, 8.008, 22.814], [2.886, 6.322, 18.686], [0.242, 7.947, 17.436], [7.035, 1.064, 18.909], [10.092, 8.572, 12.306], [2.586, 3.89, 13.994], [9.52, 4.496, 19.154], [8.372, 6.26, 20.806], [0.4, 6.26, 20.994], [5.974, 4.51, 22.813], [6.942, 2.719, 16.958], [1.72, 4.531, 19.038], [4.537, 4.51, 21.284], [5.972, 1.01, 22.814], [3.119, 2.756, 20.801], [3.165, 1.012, 22.764], [4.263, 4.522, 19.14], [8.37, 2.764, 20.804], [1.3, -0.298, 13.536], [5.652, 9.761, 20.995], [7.928, 4.714, 11.27], [4.382, 2.768, 17.298], [1.511, 6.299, 17.198], [1.613, 1.431, 12.601], [8.304, 2.486, 14.375], [10.171, 6.317, 14.275], [0.214, 2.308, 13.453], [9.514, 7.982, 19.133], [1.732, 1.113, 18.619], [6.753, 6.292, 15.07], [9.4, 9.733, 17.213], [4.328, 6.208, 17.258], [1.201, 1.281, 15.677], [1.356, 3.172, 14.957], [4.326, 10.468, 10.055], [5.723, 1.072, 15.445], [6.485, 2.633, 14.917], [7.534, 6.59, 8.171], [5.681, 7.775, 17.288], [0.104, 4.666, 15.241]]}, "run_times": ["melt and quench of 2 cells with the learned potential PET-MAD, 64 runs (164 atoms): 2,127 to 5,883 s each on 4 vCPUs (AMD EPYC, Intel Xeon).", "r²SCAN relaxation, 125 runs (164 atoms): 100 to 627 s each on 16 vCPUs (AMD EPYC, Intel Xeon).", "HSE06 single point, 4 runs (164 atoms): 667 to 823 s each on 16 vCPUs (AMD EPYC, Intel Xeon)."]}